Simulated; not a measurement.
{"material": "amorphous Ti₀.₉Nb₀.₁O₁.₂₅N₀.₅₃ on GaN", "family": "amorphous insulators on GaN and silicon carbide", "design": {"channel": "GaN", "host": "Ti", "guest": "Nb", "share": 0.1, "nitrogen": 0.3}, "what": "one cell of amorphous Ti₀.₉Nb₀.₁O₁.₂₅N₀.₅₃", "formula": "Nb4Ti34N20O48", "method": "Quenched from the melt with the learned potential PET-MAD, which also gave the vibrations, and relaxed with its cell in r²SCAN (our DFT code). The gap with vibrations is from one snapshot, so its difference from the gap at rest is noisy. A gap is at Γ. It passes over one filled level for every 20 anions, and up to as many empty ones that are spread over fewer than ten atoms. The optical permittivity is from r²SCAN in VASP.", "check_against_measurements": {"summary": "Barriers for holes were compared with 18 photoemission values from three groups, mostly of simple oxides on GaN. A change of insulator within one group's values was 0.63 eV off, against 1.03 eV for predicting no change, but among the metal oxides alone it was hardly better than predicting no change. Barriers for electrons failed the same check (1.6 eV off, no better than no change), and oxynitrides, the interface's own dipole and the other properties are unchecked.", "properties": {"barrier for holes": {"bar": "missed, with an error in a change of 0.63 eV, where 0.5 was allowed and predicting no change gives 1.03", "least_change_taken_as_resolved": "0.65 eV"}}, "failed": {"barrier for electrons": "an error in a change of 1.63 eV, against a bar of 0.50 and 1.60 for predicting no change"}}, "known_limit": "Against 12 measured cases on GaN and SiC, ten of this method's conduction edges were within about 0.8 eV, as often high as low. MgO's was about 3 eV too low, and that of an oxide of Al and Ti 1.5 eV too high. So a change in the barrier for electrons between insulators was no better than predicting none.", "caveats": ["By our own rule, a cell is partly crystallised if its cations' strongest Bragg peak is over half a perfect crystal's. Glassy ones have 0.15 to 0.4 of it, and some lie between.", "The hybrid's gaps of these glasses can miss those of real films by about 2 eV either way. Silica's is 9.9 eV against a measured 8.9 (Afanas'ev and Stesmans, 2000), and MgO's barriers on GaN are 2.3 eV for holes and 0.1 for electrons, against a measured 1.2 and 2.8 (Supardan and colleagues, 2019)."], "quench_ps": 14.4, "partly_crystallised": false, "gap_ev": {"r2scan": 2.459, "hse06": 3.358, "dielectric_dependent_pbe0": 3.346, "dielectric_dependent_pbe0_with_vibrations": 3.329}, "cations": {"Nb": {"anions_around": 5.75, "median_bond_angstrom": 2.045}, "Ti": {"anions_around": 5.412, "median_bond_angstrom": 1.959}}, "largest_force_left_ev_angstrom": 0.05, "structure_from_learned_potential": {"lattice_angstrom": [[10.945, 0.0, 0.0], [0.0, 10.945, 0.0], [0.0, 0.0, 10.945]], "sites_fractional": [["O", 0.7627, 0.1226, 0.7818], ["Ti", 0.2835, 0.4091, 0.571], ["O", 0.982, 0.8982, 0.7588], ["O", 0.4926, 0.8164, 0.6706], ["Ti", 0.7033, 0.0834, 0.6317], ["Ti", 0.5428, 0.3091, 0.4655], ["Ti", 0.6588, 0.5914, 0.4203], ["Ti", 0.3617, 0.646, 0.369], ["Ti", 0.7583, 0.7474, 0.9221], ["Ti", 0.4657, 0.2402, 0.0066], ["O", 0.2376, 0.1197, 0.2566], ["N", 0.2352, 0.5539, 0.9621], ["O", 0.8615, 0.3943, 0.6693], ["O", 0.9676, 0.8765, 0.5113], ["O", 0.8864, 0.1909, 0.0191], ["O", 0.8389, 0.1603, 0.5483], ["O", 0.6094, 0.4877, 0.7338], ["Ti", 0.2137, 0.5484, 0.7961], ["O", 0.4234, 0.3199, 0.6036], ["O", 0.684, 0.7766, 0.3868], ["O", 0.3047, 0.9651, 0.4463], ["N", 0.9853, 0.1396, 0.2378], ["O", 0.4169, 0.1728, 0.4082], ["Ti", 0.1299, 0.8391, 0.815], ["O", 0.7947, 0.3727, 0.9193], ["N", 0.6498, 0.2059, 0.3671], ["O", 0.4625, 0.3752, 0.3075], ["O", 0.3597, 0.515, 0.4692], ["N", 0.5619, 0.2791, 0.8585], ["N", 0.6239, 0.2402, 0.6235], ["N", 0.0902, 0.1008, 0.4618], ["O", 0.5205, 0.9427, 0.9804], ["Ti", 0.3352, 0.7677, 0.609], ["Ti", 0.7264, 0.2952, 0.0584], ["Ti", 0.5942, 0.8373, 0.5319], ["O", 0.5807, 0.0021, 0.4908], ["O", 0.6808, 0.7494, 0.1013], ["N", 0.0858, 0.6756, 0.8032], ["O", 0.7396, 0.8973, 0.6257], ["Ti", 0.8263, 0.197, 0.3476], ["O", 0.8961, 0.8404, 0.2426], ["Ti", 0.7654, 0.7426, 0.2473], ["O", 0.8219, 0.0302, 0.3597], ["O", 0.229, 0.8671, 0.6865], ["N", 0.1111, 0.8965, 0.2694], ["O", 0.8024, 0.3174, 0.2111], ["O", 0.2206, 0.2927, 0.4705], ["Ti", 0.5492, 0.0806, 0.3363], ["Nb", 0.9879, 0.9746, 0.3795], ["O", 0.2484, 0.8198, 0.9439], ["Ti", 0.3507, 0.2608, 0.2445], ["Ti", 0.0241, 0.8275, 0.1304], ["Ti", 0.0216, 0.1186, 0.0688], ["N", 0.792, 0.5802, 0.3009], ["O", 0.129, 0.4998, 0.6027], ["Ti", 0.9528, 0.2749, 0.587], ["Ti", 0.2602, 0.1157, 0.5075], ["O", 0.4569, 0.1541, 0.1696], ["Ti", 0.2013, 0.2301, 0.8074], ["N", 0.1178, 0.6831, 0.1187], ["N", 0.3102, 0.5729, 0.2196], ["Ti", 0.9711, 0.3537, 0.9624], ["Ti", 0.9046, 0.4547, 0.2727], ["O", 0.5507, 0.046, 0.7488], ["N", 0.3617, 0.8351, 0.189], ["N", 0.0522, 0.5396, 0.3339], ["Ti", 0.6499, 0.0402, 0.8921], ["Ti", 0.0341, 0.6045, 0.9763], ["O", 0.3736, 0.3591, 0.0935], ["O", 0.256, 0.3777, 0.7547], ["Nb", 0.2922, 0.693, 0.0539], ["O", 0.6353, 0.6625, 0.5787], ["O", 0.4461, 0.7695, 0.4581], ["Ti", 0.9408, 0.5628, 0.7192], ["Ti", 0.5385, 0.6463, 0.7276], ["Ti", 0.0917, 0.2301, 0.3364], ["Nb", 0.5231, 0.8466, 0.1152], ["Ti", 0.472, 0.495, 0.1694], ["Ti", 0.1469, 0.5077, 0.1992], ["N", 0.9909, 0.4619, 0.0993], ["N", 0.9486, 0.3227, 0.4061], ["N", 0.3574, 0.6245, 0.7088], ["O", 0.109, 0.2319, 0.9633], ["Ti", 0.4596, 0.1936, 0.7403], ["O", 0.5308, 0.5986, 0.306], ["N", 0.8374, 0.6784, 0.7849], ["Ti", 0.08, 0.6155, 0.4877], ["N", 0.3556, 0.1831, 0.8906], ["N", 0.9411, 0.656, 0.5723], ["O", 0.2872, 0.1344, 0.6722], ["O", 0.0594, 0.2263, 0.7044], ["Nb", 0.6882, 0.3436, 0.7553], ["O", 0.598, 0.3968, 0.0873], ["O", 0.0401, 0.9575, 0.0211], ["O", 0.6493, 0.4359, 0.4685], ["O", 0.4672, 0.6489, 0.067], ["Ti", 0.2674, 0.9515, 0.2821], ["O", 0.6034, 0.699, 0.8675], ["O", 0.1868, 0.3411, 0.2343], ["Ti", 0.8859, 0.8111, 0.6559], ["O", 0.9104, 0.7208, 0.0204], ["O", 0.6441, 0.1501, 0.028], ["O", 0.7519, 0.911, 0.9064], ["O", 0.2245, 0.7097, 0.4722], ["O", 0.5938, 0.949, 0.2303], ["N", 0.0288, 0.4645, 0.8535]]}, "structure_after_r2scan": {"lattice_angstrom": [[11.138, 0.104, 0.024], [0.104, 11.191, -0.244], [0.024, -0.244, 10.552]], "sites_fractional": [["O", 0.7678, 0.1003, 0.7814], ["Ti", 0.2808, 0.3915, 0.5699], ["O", 0.966, 0.889, 0.7559], ["O", 0.493, 0.8343, 0.6786], ["Ti", 0.7036, 0.0837, 0.6303], ["Ti", 0.5537, 0.3076, 0.4629], ["Ti", 0.6627, 0.5872, 0.4248], ["Ti", 0.366, 0.6337, 0.395], ["Ti", 0.7703, 0.7523, 0.9307], ["Ti", 0.4639, 0.2441, 0.0079], ["O", 0.249, 0.1125, 0.2725], ["N", 0.2321, 0.563, 0.9542], ["O", 0.8515, 0.4026, 0.668], ["O", 0.9671, 0.8715, 0.5018], ["O", 0.8778, 0.1961, 0.0011], ["O", 0.8361, 0.1625, 0.5427], ["O", 0.5975, 0.5106, 0.7459], ["Ti", 0.2238, 0.567, 0.7784], ["O", 0.4304, 0.3234, 0.6015], ["O", 0.6841, 0.7718, 0.3824], ["O", 0.3062, 0.9563, 0.4442], ["N", 0.9944, 0.1339, 0.2188], ["O", 0.43, 0.1626, 0.4101], ["Ti", 0.1058, 0.8407, 0.8322], ["O", 0.7864, 0.3797, 0.9206], ["N", 0.6555, 0.2011, 0.3543], ["O", 0.4563, 0.3703, 0.326], ["O", 0.3551, 0.5127, 0.4986], ["N", 0.5578, 0.298, 0.8641], ["N", 0.6304, 0.2468, 0.6293], ["N", 0.0895, 0.0976, 0.4562], ["O", 0.5154, 0.9496, 0.9608], ["Ti", 0.3342, 0.7924, 0.6269], ["Ti", 0.725, 0.2928, 0.0549], ["Ti", 0.5893, 0.8422, 0.525], ["O", 0.585, 0.9971, 0.4752], ["O", 0.6913, 0.7363, 0.105], ["N", 0.0821, 0.6714, 0.7977], ["O", 0.7342, 0.8977, 0.6202], ["Ti", 0.8278, 0.1911, 0.3449], ["O", 0.9132, 0.8293, 0.2395], ["Ti", 0.7817, 0.7355, 0.2504], ["O", 0.8327, 0.0283, 0.3413], ["O", 0.2232, 0.8808, 0.7225], ["N", 0.125, 0.9001, 0.2566], ["O", 0.8076, 0.3137, 0.2089], ["O", 0.2358, 0.2828, 0.447], ["Ti", 0.5538, 0.0791, 0.3193], ["Nb", 0.993, 0.9692, 0.3722], ["O", 0.1829, 0.8024, 0.9885], ["Ti", 0.3492, 0.26, 0.2596], ["Ti", 0.0424, 0.8187, 0.1172], ["Ti", 0.0091, 0.1131, 0.0422], ["N", 0.7972, 0.5753, 0.3028], ["O", 0.1384, 0.5029, 0.607], ["Ti", 0.9436, 0.2798, 0.585], ["Ti", 0.2595, 0.1098, 0.4921], ["O", 0.4553, 0.1567, 0.1683], ["Ti", 0.2051, 0.2419, 0.8023], ["N", 0.113, 0.6631, 0.1468], ["N", 0.3041, 0.5748, 0.2394], ["Ti", 0.9652, 0.3554, 0.9617], ["Ti", 0.9053, 0.4465, 0.2755], ["O", 0.5543, 0.0608, 0.7408], ["N", 0.3709, 0.8357, 0.1535], ["N", 0.0533, 0.5207, 0.3494], ["Ti", 0.6492, 0.034, 0.8931], ["Ti", 0.0529, 0.5975, 0.9733], ["O", 0.3757, 0.3629, 0.1015], ["O", 0.2602, 0.3895, 0.7569], ["Nb", 0.2854, 0.6808, 0.0834], ["O", 0.6303, 0.6711, 0.5819], ["O", 0.4418, 0.7718, 0.4618], ["Ti", 0.9327, 0.5658, 0.7179], ["Ti", 0.5388, 0.6717, 0.7417], ["Ti", 0.0917, 0.2216, 0.3259], ["Nb", 0.5309, 0.8357, 0.0805], ["Ti", 0.4746, 0.4898, 0.1722], ["Ti", 0.1454, 0.4961, 0.2097], ["N", 0.9943, 0.4534, 0.1086], ["N", 0.9512, 0.3147, 0.4053], ["N", 0.3627, 0.6564, 0.7264], ["O", 0.1004, 0.2301, 0.9511], ["Ti", 0.4665, 0.2071, 0.7343], ["O", 0.5285, 0.5872, 0.3213], ["N", 0.8218, 0.6817, 0.7752], ["Ti", 0.0878, 0.6159, 0.494], ["N", 0.3557, 0.1942, 0.887], ["N", 0.9407, 0.652, 0.5669], ["O", 0.2898, 0.1517, 0.6611], ["O", 0.0662, 0.246, 0.691], ["Nb", 0.6773, 0.368, 0.7587], ["O", 0.6028, 0.396, 0.1084], ["O", 0.0265, 0.9549, 0.9964], ["O", 0.6547, 0.435, 0.471], ["O", 0.4599, 0.6214, 0.0699], ["Ti", 0.278, 0.9467, 0.2702], ["O", 0.5952, 0.7303, 0.8934], ["O", 0.1878, 0.328, 0.2256], ["Ti", 0.8762, 0.8074, 0.6446], ["O", 0.926, 0.7215, 0.009], ["O", 0.6406, 0.1515, 0.0241], ["O", 0.7538, 0.9117, 0.9282], ["O", 0.2276, 0.7122, 0.4939], ["O", 0.5878, 0.9414, 0.2069], ["N", 0.0111, 0.4669, 0.8549]]}, "run_times": ["r²SCAN and HSE06 on the channel's crystal in our DFT code (4 atoms): 11 s on 16 vCPUs (Intel Xeon).", "melt, quench and vibrations of the glass with PET-MAD, 6 runs (106 atoms): 1,038 to 2,767 s each on 4 vCPUs (AMD EPYC, Intel Xeon).", "r²SCAN relaxation of the glass in our DFT code, 6 runs (106 atoms): 136 to 566 s each on 16 vCPUs (AMD EPYC, Intel Xeon).", "levels of the glass in our DFT code, once with HSE06 and twice with dielectric-dependent PBE0, 6 runs (106 atoms): 276 to 607 s each on 16 vCPUs (AMD EPYC, Intel Xeon).", "melt and quench of the insulator on the channel with PET-MAD, 10 runs (287 atoms): 681 to 1,826 s each on 16 vCPUs (AMD EPYC, Intel Xeon).", "r²SCAN relaxation of the stack in our DFT code, 10 runs (377 atoms): 422 to 1,109 s each on 16 vCPUs (AMD EPYC, Intel Xeon)."]}